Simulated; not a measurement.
{"formula": "Sr6PtAu2", "space_group": "Pnnm", "property": "orbital make-up of the electronic states", "method": {"name": "r²SCAN, with Löwdin's projections of the states", "program": "our DFT code", "known_error": "In our tests on 61 crystals, our DFT code and VASP agreed within 0.05 eV on a centre and 1 point on a share nine times in ten, but another choice of orbitals often changes a share by 10 to 60% of itself, and typically moves a centre by 0.1 eV, or by 0.3 for an early metal's d and 0.7 for a metal's p."}, "notes": ["Our DFT code projects the states on free atoms' orbitals, made orthogonal by Löwdin's method, and our own script averages over energy, so counts and shares are approximate.", "A shell's centre is the mean energy of the middle 80% of its filled states, over all its element's atoms, and its marks are the means around their 10% and 90% points. Its count includes its share of the bonds, so a formally empty shell has one too.", "Energies are from the Fermi level, and states are counted down to −12 eV. A shell may have gaps between its marks, so its centre is a mean and needn't be a level. Weight in a distant band can pull a mark far out, and the centre too.", "Densities of states are of both spins, and are converged to about 5%, except beside narrow peaks and in dips. Those at the Fermi level are averaged over about 0.1 eV, so beside a steep edge they take in its tail.", "The rest of the states lies in shells that aren't named, such as most elements' outer s, or in no orbital, as between the atoms. Most metals' empty p shells aren't projected on, so their neighbours' counts and shares take in part of that weight.", "The empty d shell of Sr is projected on for the shares, and not for the counts.", "The d shell of Sr is wide enough to take in part of the neighbours' states, so its weight at the Fermi level can be too high.", "These states are calculated without spin–orbit coupling, which would split Au 5d and Pt 5d."], "structure": {"cell": {"a": 7.206, "b": 7.715, "c": 13.197}, "sites": [["Sr", "4g", 0.2272, 0.326, 0], ["Sr", "8h", 0.2386, 0.8371, 0.1606], ["Pt", "2a", 0, 0, 0], ["Au", "4f", 0, 0.5, 0.177]], "relaxed_in": "r²SCAN", "starting_structure": "a calculated one from the Alexandria database"}, "values": {"filled_shells": {"Pt 5d": {"electrons_per_atom": 9.6, "centre_eV": -2.93, "lower_mark_eV": -3.0, "upper_mark_eV": -2.9}, "Au 5d": {"electrons_per_atom": 9.9, "centre_eV": -4.82, "lower_mark_eV": -4.9, "upper_mark_eV": -4.7}}, "states_at_the_fermi_level_per_eV_per_atom": 0.36, "mean_states_per_eV_per_atom_in_ranges_from_the_fermi_level": {"−1.5 to 0 eV": 0.53, "−0.3 to 0 eV": 0.49, "0 to 0.3 eV": 0.45, "0 to 1.5 eV": 0.96}, "shares_at_the_fermi_level_percent": {"Sr 4d": 60, "Pt 5d": 1, "Au 5d": 1, "the rest": 38}, "states_at_the_fermi_level_per_eV_per_atom_of_its_element": {"Sr 4d": 0.33, "Pt 5d": 0.031, "Au 5d": 0.01}}, "ground_state": {"method": "r²SCAN", "program": "our DFT code", "energy_above_hull_meV_per_atom": 12, "magnetic_order": "none"}, "notes_on_the_results": {"notes": ["Within 1.5 eV of the Fermi level the density of states, per eV and atom and averaged over about 0.1 eV, is highest (1.37) at +1.20 eV. Within 1.5 eV of the Fermi level it is lowest (0.24) at −1.40 eV."]}, "run_times": {"this_property": ["Our DFT code, r²SCAN single point with density of states, 2 runs (18 atoms, 75 k-points, 405-point k-mesh for the density of states): 1.9 to 2.0 min each on 16 vCPUs (Intel Xeon).", "Of these, the runs added for the analysis of the shells (methods run: r²SCAN) used 30 vCPU-minutes.", "Of these, the runs added for the analysis of the Fermi level (methods run: r²SCAN) used 32 vCPU-minutes.", "A calculation may also rest on runs that weren't added for it."]}}